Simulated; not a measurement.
{"formula": "Y6AuTe2", "space_group": "Pnma", "property": "electric field gradients and quadrupole couplings", "method": {"name": "r²SCAN+rVV10", "program": "dft", "known_error": "These runs use the DFT code's usual PAW data, as the ground state did."}, "notes": ["The gradients are for atoms at rest. Vzz is the tensor's principal value of largest size. A coupling is the size of eQVzz/h, for the isotope's tabulated quadrupole moment Q (Stone, IAEA, INDC(NDS)-0833, 2021). A site's number counts its element's sites in the structure's order.", "Spin–orbit coupling is left out, which can move the gradients at and beside Au and Te. In our tests it moved some heavy elements' by next to nothing, and Bi's in Bi₂Se₃ by over half.", "The gradients are those of the magnetic state, whose order, uneven filling of the orbitals or slight distortion can give a site a gradient or an asymmetry that the structure's symmetry forbids. Where it makes a site's atoms differ, the largest is given. An NQR line leaves out the hyperfine field of that order, which would split it."], "caution": "Some of these results are doubtful; see the notes after them.", "structure": {"cell": {"a": 21.76, "b": 4.069, "c": 11.573}, "sites": [["Y", "4c", 0.0055, 0.25, 0.113], ["Y", "4c", 0.11, 0.25, 0.8083], ["Y", "4c", 0.1595, 0.25, 0.5279], ["Y", "4c", 0.2647, 0.25, 0.2447], ["Y", "4c", 0.358, 0.25, 0.5645], ["Y", "4c", 0.4737, 0.25, 0.8787], ["Au", "4c", 0.4247, 0.25, 0.1285], ["Te", "4c", 0.124, 0.25, 0.268], ["Te", "4c", 0.236, 0.25, 0.9589]], "relaxed_in": "r²SCAN+rVV10", "starting_structure": "a calculated one from the Materials Cloud three-dimensional crystals database, as copied in the data set Massive Atomic Diversity"}, "values": {"sites": {"Y1": {"Vzz_1e21_V_per_m2": 1.27, "asymmetry": 0.26}, "Y2": {"Vzz_1e21_V_per_m2": 7.62, "asymmetry": 0.18}, "Y3": {"Vzz_1e21_V_per_m2": 1.8, "asymmetry": 0.96}, "Y4": {"Vzz_1e21_V_per_m2": 4.46, "asymmetry": 0.45}, "Y5": {"Vzz_1e21_V_per_m2": -3.84, "asymmetry": 0.16}, "Y6": {"Vzz_1e21_V_per_m2": -4.42, "asymmetry": 0.23}, "Au": {"Vzz_1e21_V_per_m2": 23.2, "asymmetry": 0.29, "Vzz_axis": "along b", "isotope": "197Au", "quadrupole_coupling_size_MHz": 307, "highest_NQR_line_MHz": 156}, "Te1": {"Vzz_1e21_V_per_m2": -4.72, "asymmetry": 0.64}, "Te2": {"Vzz_1e21_V_per_m2": 7.68, "asymmetry": 0.02}}}, "ground_state": {"method": "r²SCAN+rVV10", "program": "dft", "energy_above_hull_meV_per_atom": 0, "magnetic_order": "ferromagnetic"}, "notes_on_the_results": {"notes": ["At Au, a coarser mesh of k-points changes the gradient by 6%.", "By Löwdin's projections in the DFT code, Au's d orbitals hold 9.50 electrons, and dxy + dx²−y² − (dxz + dyz)/2 − dz² is +0.01, with z along the axis of Vzz. These counts move charge from anions to cations, so they compare only between sites with like neighbours, and to about 0.03 electron. A positive imbalance makes Vzz more positive, but uneven p orbitals, which aren't counted, often outweigh it.", "The gradient at Au is less sure than the known error says. Those of linear gold(I) were 11 to 38% too small, and those of square-planar gold(III) up to 1.9 mm/s off, most of all where the measured one is near zero.", "At Y1, Y2, Y3, Y4, Y5, Y6, Te1 and Te2, a coarser mesh of k-points may change the gradient by up to a quarter, or by 0.04 × 10²¹ V/m² where it is small.", "Where the asymmetry is near 1, Vzz's sign and axis say little.", "The remaining notes are on the crystal's structure and ground state.", "Learned potentials relaxed some other structures of this formula and put them higher, and DFT didn't calculate them, so one may still be lower.", "DFT often gives a metal weak moments that the real one lacks, so this one's may not be real."]}, "run_times": {"this_property": ["r²SCAN+rVV10 single point with electric field gradients (36 atoms, 108 k-points, spin-polarised): 10 min on 16 vCPUs (Intel Xeon).", "r²SCAN+rVV10 single point with electric field gradients on a coarser k-mesh as a check (36 atoms, 60 k-points, spin-polarised): 6.0 min on 16 vCPUs (Intel Xeon).", "r²SCAN+rVV10 single point (36 atoms, 96 k-points, spin-polarised): 8.1 min on 16 vCPUs (AMD EPYC).", "Together these used 6.5 vCPU-hours."]}}